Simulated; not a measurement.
{"formula": "Mg3AgIn4", "space_group": "C2/m", "property": "Bader charges", "method": {"name": "r²SCAN, with Bader's analysis of the density", "program": "our DFT code", "known_error": "In our tests on over 100 crystals, our DFT code's and VASP's mean charges of an element differed by 0.01 e in the median, and by about 0.3 e at most, in perchlorates, where our DFT code's match a calculation with all the electrons."}, "notes": ["Sites are numbered by element in the order of the structure's list, and are given only where an element's atoms differ by 0.05 e or more.", "A Bader charge is not an oxidation state: in a salt it's usually smaller, and in an alloy it also counts how the atoms share the space.", "Our own script averages the atoms' charges, and gives any maximum of the density on a bond between two like atoms of a non-metal or metalloid to those atoms.", "Electrons between the atoms, as in an electride, count as an atom's unless the density has a maximum there."], "caution": "The crystal's structure or ground state is in some doubt; see the notes after the results.", "structure": {"cell": {"a": 26.099, "b": 3.178, "c": 4.567, "beta": 91.74}, "sites": [["Mg", "2a", 0, 0, 0], ["Mg", "4i", 0.1507, 0, 0.7405], ["Ag", "2d", 0, 0.5, 0.5], ["In", "4i", 0.2819, 0, 0.7531], ["In", "4i", 0.4032, 0, 0.7698]], "relaxed_in": "r²SCAN", "starting_structure": "a calculated one from the Alexandria database"}, "values": {"mean_charges_e": {"Mg": 1.41, "Ag": -1.16, "In": -0.77}, "charges_of_unlike_sites_e": {"Mg1": 1.49, "Mg2": 1.37, "In1": -0.5, "In2": -1.04}, "mean_basin_volumes_Å3": {"Mg": 8.7, "Ag": 30.6, "In": 33.2}}, "ground_state": {"method": "r²SCAN", "program": "our DFT code", "energy_above_hull_meV_per_atom": 100, "magnetic_order": "none"}, "notes_on_the_results": {"notes": ["The remaining notes are on the crystal's structure and ground state.", "Started from a learned potential's guess instead, DFT relaxes the crystal into another form, with space group C2/m and 22.40 Å³ per atom, which is 46 meV per atom lower, and which the energy above the hull doesn't count."]}, "run_times": {"this_property": ["Our DFT code, r²SCAN single point with Bader charges (8 atoms, 512 k-points): 15 s on 16 vCPUs (AMD EPYC)."]}}